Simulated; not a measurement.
{"formula": "Mg2SiO4", "space_group": "P-3m1", "property": "point defect", "of": {"defect": "O vacancy", "site": ["O", "6i", 0.1884, 0.8116, 0.2232]}, "method": {"name": "DD-RSH-CAM supercell at one k-point, with the atoms held where r²SCAN left them after a search in PBEsol, and corrected for its size", "program": "VASP 6.6.1, with our DFT code for the band gap and the permittivities, and pydefect 0.10.1 for the correction", "known_error": "Seven anion vacancies' levels were 0.2 eV from measured ones on average."}, "notes": ["In our tests on nine oxides of Zn, Cd or main-group metals, DD-RSH-CAM's gap was always wider than the measured one, by 0.7 eV on average. So this gap may be too wide, and levels may lie nearer one edge or both than is given.", "The remaining notes are on the crystal's structure and ground state.", "A real form can lie above another if it is made at high pressure or temperature. DFT can also misrank two forms, as r²SCAN puts rutile above anatase, and hcp Co above bcc.", "The gap in r²SCAN is typically 20 to 30% too narrow, by our tests."], "caution": "Some of these results are doubtful; see the notes after them.", "structure": {"cell": {"a": 5.939, "c": 4.777}, "sites": [["Mg", "1a", 0, 0, 0], ["Mg", "3f", 0.5, 0, 0.5], ["Si", "2d", "1/3", "2/3", 0.073], ["O", "2d", "1/3", "2/3", 0.735], ["O", "6i", 0.1884, 0.8116, 0.2232]], "relaxed_in": "r²SCAN", "starting_structure": "a calculated one from the Materials Project"}, "values": {"host_band_gap_eV": 9.11, "stable_charges": [2, 0], "further_charges_may_be_stable": true, "transition_levels": [{"charges": "+2/0", "above_valence_band_eV": 5.32, "below_conduction_band_eV": 3.79}]}, "ground_state": {"method": "r²SCAN", "program": "our DFT code", "energy_above_hull_meV_per_atom": 66, "magnetic_order": "none"}, "notes_on_the_results": {"notes": ["Charges from +2 to 0 were calculated, in a supercell of 84 atoms whose images lie 9.6 Å apart. There, at one mean-value k-point, away from Γ, VASP relaxed about 14 defect structures with PBEsol, and then, with r²SCAN, the best at each charge that the defect held. A relaxation stops, often at its first step in the second functional, once it is predicted to gain under 4 meV more in the first or 8 meV in the second, and that gain is counted. One that runs out of steps may have up to 50 meV left. The size correction (after Kumagai and Oba) uses a static permittivity of 6.7 to 7.9 by axis. Of two sites it is on the one that is lowest at a charge of +2, by 2.67 eV in PBEsol. Its other charges were started only there, and on another site its levels may differ.", "VASP then ran DD-RSH-CAM on three of the defect's structures and on the perfect cell, with the atoms held. Those are the states that were stable in r²SCAN or might become so, and the hybrid hasn't tested any other charge. The valence-band top is the perfect cell's highest level, moved by r²SCAN's step from its k-point to the true top, and the gap of 9.1 eV is DD-RSH-CAM's by our DFT code. DD-RSH-CAM's share of exact exchange falls from 100% at short range to 37% at long range, which is the inverse of the crystal's electronic permittivity, and is half way between at 0.3 Å.", "As the Fermi level rises through the gap, the defect's charge goes from +2 to 0. (+2/0) lies 5.32 eV above the valence-band top and 3.79 eV below the conduction-band bottom. It takes more than one electron at once (negative U), and there the charge +1 lies 0.23 eV higher. No negative state was found to be stable in the gap.", "At a charge of +2, one O atom nearby moves 3.4 Å, into the empty site (so that the vacancy is then on that atom's site), and then has 1 Si at 1.66 Å and 3 Mg at 2.08 to 2.16 Å. At a charge of 0, its nearest Si (at first 1.65 Å away) moves about 0.15 Å inwards.", "At a charge of +2, DD-RSH-CAM leaves a force of 1.2 eV/Å, net of any in the perfect cell, on an atom, so that state might gain up to some tenths of an eV by relaxing.", "Where this defect's charge is +2, an atom has left its site, or a carrier lies some way off, so the defect has no clear centre. The size correction's point charge is then put at whichever of several places, among the defect's parts, makes the correction largest. One point charge describes so extended a defect only roughly, so that energy and its levels are less sure.", "No run was made at a negative charge, since the search stops where PBEsol shows no level of the defect's own for more electrons, so such a state isn't ruled out.", "At a charge of +2 the vacancy has moved from the site that is named to a neighbouring one, which may be of another kind. Only the nearest neighbours are listed, so longer bonds may be left out.", "At +2 the search also started with the cation that has lost its O bonded to another anion nearby. The sites were compared without such starts, which only the reported one had. Where that left a charge with several likely forms, r²SCAN relaxed each, and chose among them. A lower form that none of the starts leads to isn't ruled out.", "The remaining notes are on the crystal's structure and ground state.", "The crystal lies 66 meV per atom above another structure of this formula, a measured one (COD 9014297) in space group Pnma."]}, "run_times": {"this_property": ["Our DFT code, r²SCAN DFPT permittivity and Born charges with their ground state (14 atoms, 80 k-points, further k-points of its own for the field's response): 7 s on 16 vCPUs (AMD EPYC).", "Our DFT code, RPA@r²SCAN dielectric matrix at one q-point with its ground state (14 atoms, 9 k-points, 1,310 empty bands, 150 eV screening cutoff): 17 s on 16 vCPUs (AMD EPYC).", "Our DFT code, DD-RSH-CAM single point (14 atoms, 48 k-points): 19 s on 16 vCPUs (AMD EPYC).", "Our DFT code, r²SCAN single point (14 atoms, 80 k-points): 6 s on 4 vCPUs (AMD EPYC).", "Our DFT code, HSE06 single point (14 atoms, 48 k-points): 13 s on 16 vCPUs (AMD EPYC).", "Our DFT code, r²SCAN single point with band energies (14 atoms, 150 k-points, bands at 4 k-points): 9 s on 4 vCPUs (AMD EPYC).", "Our DFT code, r²SCAN DFPT Γ-point phonons, permittivity and Born charges with their ground state (14 atoms, 80 k-points, further k-points of its own for the field's response): 19 s on 16 vCPUs (AMD EPYC).", "pydefect, finite-size charge corrections, 16 runs: 2 to 4 s each on 4 vCPUs, summing to 45 s.", "Its runs, timed or not, include those on the perfect crystal, and the semilocal search for the defect's structures."]}}